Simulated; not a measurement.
{"formula": "Ba2LaBiO6", "space_group": "Fm-3m", "property": "Bader charges", "method": {"name": "r²SCAN, with Bader's analysis of the density", "program": "our DFT code", "known_error": "In our tests on over 100 crystals, our DFT code's and VASP's mean charges of an element differed by 0.01 e in the median, and by about 0.3 e at most, in perchlorates, where our DFT code's match a calculation with all the electrons."}, "notes": ["A Bader charge is not an oxidation state: in a salt it's usually smaller, and in an alloy it also counts how the atoms share the space.", "Our own script averages the atoms' charges, and gives any maximum of the density on a bond between two like atoms of a non-metal or metalloid to those atoms.", "The values leave out spin–orbit coupling.", "The remaining notes are on the crystal's structure and ground state.", "The gap in r²SCAN is typically 20 to 30% too narrow, by our tests."], "structure": {"cell": {"a": 8.843}, "sites": [["Ba", "8c", 0.25, 0.25, 0.25], ["La", "4a", 0, 0, 0], ["Bi", "4b", 0.5, 0.5, 0.5], ["O", "24e", 0.2635, 0, 0]], "relaxed_in": "r²SCAN", "starting_structure": "a calculated one from the Open Quantum Materials Database"}, "values": {"mean_charges_e": {"Ba": 1.61, "La": 2.1, "Bi": 2.6, "O": -1.32}, "mean_basin_volumes_Å3": {"Ba": 25.4, "La": 17.2, "Bi": 12.1, "O": 15.5}}, "ground_state": {"method": "r²SCAN", "program": "our DFT code", "energy_above_hull_meV_per_atom": 29, "magnetic_order": "none"}, "notes_on_the_results": {"notes": ["The remaining notes are on the crystal's structure and ground state.", "The crystal lies 29 meV per atom above another structure of this formula, one from the Materials Project in space group C2/m."]}, "run_times": {"this_property": ["Our DFT code, r²SCAN single point with Bader charges (10 atoms, 6×6×6 k-mesh): 9 s on 4 vCPUs (Intel Xeon)."]}}